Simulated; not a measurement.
{"formula": "La3YO6", "space_group": "Ia-3", "property": "core-level shift in X-ray photoemission", "of": {"line": "O 1s", "reference": "IrO₂, in space group 136"}, "method": {"name": "r²SCAN without spin–orbit coupling, with a core electron taken out of one atom in a supercell of 40 atoms, and the valence electrons relaxed (ΔSCF). Our own script subtracts the reference crystal's result", "program": "VASP 6.6.1, with our DFT code and pydefect 0.10.1 for a charged supercell's images", "known_error": "In our tests on 16 lines of oxides with a gap, 11 shifts were 0.4 to 1.5 eV above the measured ones, by 1.1 on average, and the others, which were Ti's and those of the narrow-gap Bi₂O₂Se, were up to 0.8 below them."}, "notes": ["The hole leaves the supercell charged. The screening part includes a correction of +0.59 eV for its periodic images, with the electrons' permittivity of 4.0 that our DFT code gives in r²SCAN.", "Counted from the valence band's top, as the known error's measurements of such crystals are too, a shift tells as much of that top as of the atom's charge. Counted from the Fermi level, as most spectra are, the line would lie higher by up to that top's real distance from the conduction band. The top is r²SCAN's, whose error differs between kinds of state, so a small shift between two crystals with unlike tops may be the functional's.", "A positive shift is a higher binding energy than the reference's. The initial-state part is from the level's depth in the ground state, and the screening part is positive where the hole is screened less well than in the reference. Satellites, vibrations and surfaces are left out.", "The level's depth is from the crystal's own cell, and the screening part from two runs of the supercell with the same settings, with the hole and without. There the hole's atom is a species of its own, and the others may have softer PAW files.", "The reference was calculated at its measured structure.", "The remaining notes are on the crystal's structure and ground state.", "The gap in r²SCAN is typically 20 to 30% too narrow, by our tests."], "structure": {"cell": {"a": 11.192}, "sites": [["La", "24d", 0.2815, 0, 0.25], ["Y", "8a", 0, 0, 0], ["O", "48e", 0.0954, 0.1343, 0.6266]], "relaxed_in": "r²SCAN", "starting_structure": "an ordered model of a disordered alloy, made by putting other elements into a structure from the Materials Project or the Crystallography Open Database and relaxing it with the learned potential PET-OMat"}, "values": {"binding_energy_from_the_valence_band_top_eV": 527.4, "binding_energy_shift_eV": -2.6, "initial_state_part_eV": -3.98, "screening_part_eV": 1.38, "counted_from": "the valence band's top", "reference_counted_from": "the Fermi level"}, "ground_state": {"method": "r²SCAN", "program": "our DFT code", "energy_above_hull_meV_per_atom": 23, "magnetic_order": "none"}, "notes_on_the_results": {"notes": ["The remaining notes are on the crystal's structure and ground state.", "Another structure of this formula, one built by analogy in space group R-3, lies 20 meV per atom below the crystal."]}, "run_times": {"this_property": ["Our DFT code, r²SCAN DFPT permittivity and Born charges with their ground state (40 atoms, 3×3×3 k-mesh, further k-points of its own for the field's response): 48 s on 16 vCPUs (AMD EPYC).", "pydefect, image-charge correction: 2 s on 4 vCPUs (Intel Xeon).", "Its runs, timed or not, include those on its reference."]}}